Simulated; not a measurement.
{"formula": "Ba5CaTe6", "space_group": "C2/m", "property": "surface energy and band edges", "of": {"face": "(0 1 0)", "termination": "2 Ba, with 2 Te at 0.12 Å beneath it as cut"}, "method": {"name": "r²SCAN+rVV10 on a slab, with HSE06 for the band edges that are marked so", "program": "dft", "known_error": "In our tests on ten faces, ionisation energies were on average 0.4 eV off in HSE06 and 0.8 in r²SCAN, and up to 1.1 and 1.7 too low (MgO), and seven faces' affinities 0.3 and 0.4 eV off on average, and up to 0.9 and 1.2; the surface energy is untested."}, "notes": ["The band edges are the crystal's own, and leave out the face's states in the gap.", "The cut breaks 11.8 Ba–Te (3.47 to 3.57 Å) bonds per nm², for the two new faces together.", "The slab is bare and stoichiometric. A learned potential (PET-OMat) chose its cut and starting positions, from which r²SCAN+rVV10 relaxed it, with its middle held. A reconstruction may have been missed.", "The remaining notes are on the crystal's structure and ground state.", "The gap in r²SCAN+rVV10 is typically 20 to 30% too narrow, by our tests.", "With spin–orbit coupling a gap in r²SCAN+rVV10 is usually too narrow, so it needn't be nearer the real one than the gap without."], "structure": {"cell": {"a": 8.469, "b": 14.666, "c": 8.464, "beta": 109.54}, "sites": [["Ba", "2a", 0, 0, 0], ["Ba", "4g", 0, 0.3306, 0], ["Ba", "4h", 0, 0.1658, 0.5], ["Ca", "2d", 0, 0.5, 0.5], ["Te", "4i", 0.2625, 0, 0.7427], ["Te", "8j", 0.2396, 0.3404, 0.7407]], "relaxed_in": "r²SCAN+rVV10", "starting_structure": "a calculated one from the Alexandria database", "slab": {"atoms": 36, "thickness_A": 22.0, "surface_cell": {"a": 8.46, "b": 8.47, "gamma": 70.5}}}, "values": {"surface_energy_J_per_m2": 0.65, "ionisation_energy_eV": 4.34, "electron_affinity_eV": 2.46, "ionisation_energy_hse06_eV": 4.55, "electron_affinity_hse06_eV": 2.28, "gap_at_face_eV": 1.49, "filled_surface_states_above_valence_top_eV": 0.39, "tensile_surface_stress_averaged_over_directions_N_per_m": 0.4, "outer_atoms_move_out_from_slab_middle_A": {"Ba": -0.17}}, "ground_state": {"method": "r²SCAN+rVV10", "program": "dft", "energy_above_hull_meV_per_atom": 24, "magnetic_order": "none"}, "notes_on_the_results": {"notes": ["The values leave out spin–orbit coupling, which takes the crystal's gap from 1.88 to 1.62 eV, and can move both band edges."]}, "run_times": {"this_property": ["The learned potential PET-OMat, first guess at the structure, which DFT may not use (12 atoms): 8 s on 4 vCPUs (AMD EPYC).", "The learned potential PET-OMat, screening and relaxations of candidate slabs, 3 runs (at most 128 atoms): from 41 s (1 face) to 4.8 min (17 faces) on 16 vCPUs (AMD EPYC), summing to 6.3 min.", "r²SCAN+rVV10 relaxation in a fixed cell, 6 runs (4 k-points, cell with vacuum): from 28 s (24 atoms, 4 steps) to 99 s (60 atoms, 4 steps) on 16 vCPUs (Intel Xeon), summing to 6.2 min.", "r²SCAN+rVV10 single point, 8 runs: from 16 s (12 atoms, 42 k-points) to 69 s (36 atoms, 6 k-points, cell with vacuum) on 16 vCPUs, summing to 4.8 min.", "r²SCAN+rVV10 single point, 4 runs: from 48 s (12 atoms, 28 k-points) to 99 s (36 atoms, 2 k-points, cell with vacuum) on 4 vCPUs (Intel Xeon), summing to 4.5 min.", "r²SCAN+rVV10 single point with band energies, 3 runs (cell with vacuum): from 91 s (36 atoms, 9 k-points, bands at 20 k-points) to 4.1 min (60 atoms, 4 k-points, bands at 14 k-points) on 16 vCPUs (Intel Xeon), summing to 8.4 min.", "r²SCAN+rVV10 single point with band energies, 2 runs (12 atoms, bands at 1 k-point): 29 s (20 k-points) and 30 s (3×3×3 k-mesh) on 4 vCPUs (Intel Xeon).", "HSE06 single point with band energies (12 atoms, 3×3×3 k-mesh, bands at 4 k-points): 33 s on 16 vCPUs (Intel Xeon).", "HSE06 single point, 3 runs (cell with vacuum): from 72 s (36 atoms, 2 k-points) to 2.9 min (24 atoms, 4 k-points) on 16 vCPUs (Intel Xeon), summing to 6.2 min.", "Together these used 9.0 vCPU-hours.", "These runs were for 3 cuts of its faces together."]}}